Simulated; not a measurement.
{"formula": "YCd4O(BO3)3", "space_group": "Cm", "property": "relaxed structure and ground state", "method": {"name": "rev-vdW-DF2", "program": "VASP 6.6.1", "in_general": "The crystal is relaxed with density functional theory in VASP, a plane-wave PAW code, using rev-vdW-DF2, a nonlocal van der Waals functional, with spin. DFT starts from a learned potential's guess (PET-MAD or PET-OMat) where that lies near the starting structure, and from the starting structure too where the guess goes far. A few collinear magnetic orders are tried wherever a moment survives, and the relaxation keeps the starting symmetry unless such an order lowers it. All this is at 0 K, for perfectly ordered crystals, without zero-point energy, spin–orbit coupling or a Hubbard U. VASP gives the energies, forces and stresses, and our own optimiser moves the atoms and the cell, with the stress corrected for the finite cutoff."}, "values": {"volume_Å3_per_atom": 12.01, "density_g_per_cm3": 5.62, "formation_energy_eV_per_atom": -2.149, "band_gap_eV": 2.05, "least_direct_gap_eV": 2.17, "magnetic_order": "none"}, "structure": {"cell": {"a": 7.948, "b": 15.782, "c": 3.497, "beta": 99.76}, "sites": [["Y", "2a", 0.0027, 0, -0.0075], ["Cd", "4b", 0.1413, 0.3883, 0.3356], ["Cd", "4b", 0.2612, 0.184, 0.6285], ["B", "2a", 0.3696, 0, 0.7057], ["B", "4b", 0.4514, 0.3037, 0.0856], ["O", "2a", 0.1956, 0, 0.5774], ["O", "2a", 0.8253, 0, 0.4218], ["O", "4b", 0.0874, 0.1411, 0.0643], ["O", "4b", 0.2894, 0.323, 0.8916], ["O", "4b", 0.4556, 0.0765, 0.7692], ["O", "4b", 0.4778, 0.2328, 0.317]], "relaxed_in": "rev-vdW-DF2", "starting_structure": "a measured one from the Crystallography Open Database", "before_relaxation": {"space_group": "Cm", "cell": {"a": 7.963, "b": 15.793, "c": 3.471, "beta": 100.09}, "sites": [["Y", "2a", 0, 0, 0], ["Cd", "4b", 0.1462, 0.388, 0.3361], ["Cd", "4b", 0.2625, 0.1785, 0.6401], ["B", "2a", 0.374, 0, 0.7052], ["B", "4b", 0.449, 0.302, 0.0752], ["O", "2a", 0.2026, 0, 0.5902], ["O", "2a", 0.8226, 0, 0.4242], ["O", "4b", 0.0844, 0.1422, 0.0782], ["O", "4b", 0.2881, 0.3209, 0.8862], ["O", "4b", 0.4615, 0.0763, 0.7642], ["O", "4b", 0.4723, 0.2302, 0.3012]]}}, "measured": ["Measured at an unlisted temperature: a = 7.963 Å, b = 15.793 Å, c = 3.471 Å and β = 100.09° (Zou et al., Journal of Materials Chemistry, 2012; COD 7208620). The relaxed volume is 0.6% larger. In the measured cell, the relaxed fractional coordinates put every atom within 0.10 Å of its measured place."], "notes_on_the_results": {"notes": ["Relaxed YCd₄O(BO₃)₃: space group Cm, 18 atoms in the primitive cell, 12.01 Å³ per atom, 5.62 g/cm³", "Neighbours: Y has 6 O at 2.23 to 2.34 Å [YO₆ octahedron, angles 77 to 103°]. Cd1 has 6 O at 2.28 to 2.35 Å [CdO₆ octahedron, angles 79 to 103°]. Cd2 has 7 O (5 at 2.29 to 2.37 and 2 at 2.67 to 2.82 Å) [1 more O at 2.95 Å]. B1 and B2 have 3 O at 1.38 to 1.40 Å. O1 has 1 B at 1.38 Å and 2 Y at 2.28 and 2.34 Å. O2 has 2 Y at 2.23 and 2.24 Å and 2 Cd at 2.28 Å. O3 has 1 B at 1.40 Å, 2 Cd at 2.31 and 2.32 Å and 1 Y at 2.33 Å. O4 and O5 have 1 B at 1.38 to 1.39 Å and 3 Cd at 2.29 to 2.37 Å. O6 has 1 B at 1.38 Å and 4 Cd (2 at 2.31 to 2.32 and 2 at 2.67 to 2.82 Å). The shortest Cd–B distance is 2.75 Å, Cd–Cd 3.47 Å, Y–Y 3.50 Å and Y–Cd 3.74 Å.", "Formation energy: −2.149 eV per atom, from hcp Y (space group P6_3/mmc), hcp Cd (space group P6_3/mmc), α-rhombohedral B (space group R-3m) and O₂ molecules.", "Magnetism: no moments survive from a start with parallel spins.", "Band gap (rev-vdW-DF2): 2.05 eV, indirect, from the zone-boundary point k = (0, 1, 0) to Γ. The least direct gap is 2.17 eV, at Γ. Here k is in the reciprocal axes of the conventional cell."]}, "run_times": {"this_calculation": ["VASP, rev-vdW-DF2 single point, 2 runs (18 atoms): 80 s (24 k-points, spin-polarised, light settings) and 2.8 min (105 k-points) on 32 vCPUs.", "The learned potential PET-OMat, finite-difference Hessian to precondition DFT's relaxation (18 atoms): 10 s on 4 vCPUs (Intel Xeon).", "VASP, rev-vdW-DF2 relaxation (18 atoms, 24 k-points, 9 steps): 6.1 min on 32 vCPUs (AMD EPYC).", "VASP, rev-vdW-DF2 single point with band energies (18 atoms, 48 k-points, bands at 107 k-points): 5.2 min on 32 vCPUs (AMD EPYC).", "Together these used 8.2 vCPU-hours."]}}